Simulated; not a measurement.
{"formula": "Zr3O", "space_group": "R32", "property": "relaxed structure and formation energy", "method": {"name": "r²SCAN", "program": "dft", "known_error": "On compounds other than oxides and halides in our tests, it missed measured formation enthalpies by 0.06 eV per atom and volumes by 1.6% on average."}, "notes": ["A learned potential took the relaxation's first steps, and DFT finished it. No distortion of lower symmetry was looked for, except any that an order of spins or orbitals brings, so the crystal may be unstable against one.", "The hull is built from a list of measured and predicted phases of these elements, in the same method. Most of those were relaxed by a learned potential and then loosely by DFT, which in a few left the potential's cell as it was.", "In our tests the cohesive energies of 22 transition metals missed by 0.4 eV per atom on average, and a compound carries its elements' errors in proportion.", "The states at the Fermi level are averaged over about 0.1 eV.", "A label such as Zr1 counts that element's sites, in the structure's order.", "The formation energy is relative to ω-Zr (lower in r²SCAN than its usual form) and O₂ molecules."], "structure": {"cell": {"a": 5.654, "c": 31.167}, "sites": [["Zr", "9d", 0.3402, 0, 0], ["Zr", "9e", 0.3426, 0, 0.5], ["Zr", "18f", 0.0011, 0.6592, 0.0836], ["O", "6c", 0, 0, 0.2085], ["O", "6c", 0, 0, 0.3748]], "relaxed_in": "r²SCAN", "before_relaxation": {"source": "a calculated one from the Materials Project", "space_group": "R32", "cell": {"a": 5.653, "c": 31.169}, "sites": [["Zr", "9d", 0.3397, 0, 0], ["Zr", "9e", 0.3421, 0, 0.5], ["Zr", "18f", 0.001, 0.6596, 0.0836], ["O", "6c", 0, 0, 0.2085], ["O", "6c", 0, 0, 0.3748]]}}, "values": {"formation_energy_eV_per_atom": -1.519, "energy_above_hull_meV_per_atom": 0, "cohesive_energy_eV_per_atom": 6.5, "band_gap_eV": 0.0, "states_at_fermi_level_per_eV_per_atom": 0.37, "unenhanced_sommerfeld_coefficient_mJ_per_K2_per_mol_of_atoms": 0.87, "density_g_per_cm3": 6.69, "volume_Å3_per_atom": 17.98, "magnetic_order": "none", "dimensions_of_bonding": 3, "is_polar": false, "nearest_neighbours_Å": {"Zr–O": 2.27}, "neighbours": {"Zr1": "2 O at 2.27 Å (133° apart) and 12 Zr at 3.17 to 3.33 Å", "Zr2": "2 O at 2.27 Å (134° apart) and 12 Zr at 3.19 to 3.35 Å", "Zr3": "2 O at 2.27 Å (133° apart) and 12 Zr at 3.17 to 3.34 Å", "O1": "6 Zr at 2.27 Å [OZr₆ octahedron]", "O2": "6 Zr at 2.27 Å [OZr₆ octahedron]"}, "lowest_mixture_of_other_formulas": [{"formula": "Zr5O2", "space_group": "C2/c", "share_of_atoms": 0.583, "formation_energy_eV_per_atom": -1.713, "structure_is_from": "Alexandria"}, {"formula": "Zr4O", "space_group": "R-3", "share_of_atoms": 0.417, "formation_energy_eV_per_atom": -1.219, "structure_is_from": "the Materials Project"}], "energy_above_that_mixture_meV_per_atom": -12}, "measured": ["Measured on Zr3O (R-3c): volume 17.83 Å³/atom (diffraction)."], "notes_on_the_results": {"notes": ["Another structure of this formula, a measured one (COD 1535864) in space group R-3c, lies 1 meV per atom below the crystal, which counts as a tie, and has nearly the same volume.", "The relaxed crystal is itself among the listed phases, one from the Materials Project, and the Materials Project or the COD lists a sample in its space group.", "No lower state came from starting with parallel spins."]}, "run_times": {"relaxation_and_ground_state": ["r²SCAN single point, 2 runs (16 atoms): 20 s (32 k-points, spin-polarised) and 54 s (196 k-points, light settings) on 4 vCPUs.", "r²SCAN single point, 3 runs (16 atoms): from 11 s (392 k-points) to 30 s (196 k-points, spin-polarised, light settings) on 16 vCPUs (AMD EPYC), summing to 57 s.", "r²SCAN relaxation (16 atoms, 196 k-points, 5 steps): 72 s on 16 vCPUs (AMD EPYC).", "r²SCAN single point with band energies (16 atoms, 196 k-points, bands at 98 k-points): 31 s on 16 vCPUs (AMD EPYC).", "Together these used 48 vCPU-minutes."]}}